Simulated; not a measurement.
{"step": "Ti(cyclo[CCHCHCHCH])Cl3* → TiCl3* + cyclo[CCHCHCHCH]*", "face": "Ti₅Si₃(0001)", "about": "Part of a network of reactions for the thermal atomic layer deposition of Ti5Si3 on itself. The slab was cut from the crystal at rev-vdW-DF2's lattice (a = 7.444, c = 5.105 Å), and is 7.7 Å thick, with its lowest 53% of atoms held and Si and Ti outermost. In rev-vdW-DF2 it had the lowest surface energy of 13 endings of 3 low-index faces that aren't polar, each in its smallest cell, at chemical potentials midway between those of the film's equilibria with its two neighbouring solids. It's a magnet in rev-vdW-DF2, with up to 0.3 μB on an atom, and the learned potentials that proposed its structures take no spin. In rev-vdW-DF2's tests of this slab with Cl, CO and an adatom, a finer k-mesh than the energies' moved an energy of adsorption by up to 0.005 eV (0.2%), and more held layers by 0.08 eV (3.8%), where the percentages are of those energies' mean size. The moments lie in the slab's held underside, and the calculated crystal has none. They vary by a few μB a cell with the method and the k-mesh, at little cost in energy. r²SCAN+rVV10 would make the clean slab a stronger magnet, and 10 meV an atom lower than without spin, but that state isn't used.", "method": "Plane-wave PAW DFT in our DFT code. rev-vdW-DF2 made the structures and vibrations, from starts that learned potentials proposed, and r²SCAN+rVV10, optB88-vdW and RPBE are single points on those structures. optB88-vdW is close kin to rev-vdW-DF2, so their agreement shows little, and RPBE has no dispersion, so it binds large fragments too weakly. A star marks what is adsorbed. Each fragment is alone in its cell on a clean face, where a film that grows is crowded and rough. Energies are electronic, with no zero-point energy unless they say so. The slab is Ti54Si36, with its lowest 48 atoms held, in a cell of 1.44 nm² by 25 Å, with a dipole correction. Its k-mesh is 2×2 shifted for structures and 3×3 shifted for energies, which are extrapolated from a Gaussian smearing of 0.2 eV. Each energy had a search for lower electronic states. rev-vdW-DF2's also tested for a magnet, and the other methods have spin only where it found one. Wavenumbers are with the slab held still, so by the reduced mass the stretch of a bond to one of its atoms is too low, by up to about half where that atom is much the lighter. Reactants and products are each at their lowest found, and apart, from runs that aren't among those timed here. Atoms count as bonded within 1.22 times the sum of their covalent radii plus 0.1 Å, and hollows of different stacking aren't told apart.", "search": "The learned potential PET-MAD began 32 scans, and refined the lowest. Another learned potential climbed from 32 copies of the lowest tops. DFT tried 3 of the lowest paths, and a lower one may exist. Moves between sites and conformers are taken to be faster than the step. One calculator jumped between all these structures, which is the likely cause of any warning on its trajectory's energy.", "known_errors": ["Against 15 barriers of small molecules on Ru, Rh, Ir and NiAl, derived from measurements (three are those of functionals that match molecular beams, one of them RPBE), the mean absolute error was 0.41 eV (46% of the mean size) in rev-vdW-DF2, 0.50 (55%) in r²SCAN+rVV10, 0.35 (39%) in optB88-vdW and 0.16 (18%) in RPBE. On average rev-vdW-DF2 put the 7 from the gas 0.56 eV (77%) too low, the 5 splittings on the surface 0.29 eV (31%) too low and the 3 recombinations 0.28 eV (22%) too high. In rev-vdW-DF2, 29 differences between them of over 0.2 eV (0.87 on average) were 58% off, and 86% had the right sign. So rev-vdW-DF2 missed our pass mark (0.2 eV and 25%, with differences under 50% off and 85% right in sign). RPBE met it. Trends between faces are barely tested. No measured case had a halogen, a precursor or a large ligand, or was on Mo or a silicide.", "In all 26 whole reactions that were checked against tabulated enthalpies (of metal halides, carbonyls and RuO₄), all four methods put the way from the gaseous precursor to the film too far uphill, by a mean 1.6 to 1.9 eV a molecule (47% to 57% of the mean size). Their spread doesn't show this error, and how it's shared among the steps is unknown.", "A random 162 steps were searched again on PET-MAD alone, about three times as hard and from another seed. In rev-vdW-DF2 its top was over 0.1 eV lower (about 14% of a typical barrier) in 24, and that much higher in 11. Only 10 of the lower ones were converged saddles that lead to the products, and those were at most 0.5 eV lower.", "As a test of the program alone, VASP made r²SCAN+rVV10 single points on the same structures for 1099 steps of smaller fragments without spin. Its barriers differed from our DFT code's by a mean 0.004 eV (0.6% of their mean size), and by at most 0.03."], "outcome": "The top is a saddle that was converged on DFT's forces, with a negative curvature along its mode. DFT relaxations from its two sides gave the structures before and after it. Those could stop at 0.05 eV/Å, so either may be a shelf and no true minimum. The Ti–C distance is already 2.69 Å in the minimum before this saddle, as such a bond is stretched in the reactant too.", "top_above_the_reactants_eV": {"rev-vdW-DF2": 0.37, "r²SCAN+rVV10": 0.39, "optB88-vdW": 0.31, "RPBE": 0.25, "range": "0.14 eV, 42% of their mean size (0.08 eV without RPBE)"}, "reaction_energy_eV": {"rev-vdW-DF2": -0.47, "r²SCAN+rVV10": -0.54, "optB88-vdW": -0.46, "RPBE": -0.67, "range": "0.21 eV, 39% of their mean size (0.08 eV without RPBE)", "signs": "agree"}, "rates": {"about": "By transition-state theory, at kT/h over the highest in free energy of the top and the two sides, with no tunnelling, diffusion or count of equivalent paths. Where two fragments meet, a constant is per site, and is to be multiplied by both coverages. The adsorbate's atoms vibrate harmonically on a rigid slab, with imaginary modes and those under 50 cm⁻¹ raised to that, which understates the entropy of what is loosely bound.", "°C": [200, 300, 400], "forward": {"rev-vdW-DF2_zero_point_change_to_the_top_eV": 0.01, "rev-vdW-DF2_prefactor_over_the_top_at_300_°C_per_s": "6.5e+12", "log10_rate_constant_per_s": {"rev-vdW-DF2": [8.7, 9.5, 10.0], "r²SCAN+rVV10": [8.5, 9.3, 9.8], "optB88-vdW": [9.3, 10.0, 10.4], "RPBE": [10.0, 10.5, 10.9], "range": [1.5, 1.2, 1.1], "range_without_RPBE": [0.8, 0.7, 0.6]}}, "backward": {"rev-vdW-DF2_zero_point_change_to_the_top_eV": 0.02, "rev-vdW-DF2_prefactor_over_the_top_at_300_°C_per_s": "1.5e+12", "log10_rate_constant_per_s": {"rev-vdW-DF2": [3.1, 4.7, 5.8], "r²SCAN+rVV10": [2.1, 3.9, 5.1], "optB88-vdW": [3.7, 5.2, 6.2], "RPBE": [2.3, 4.0, 5.2], "range": [1.6, 1.3, 1.1], "range_without_RPBE": [1.6, 1.3, 1.1]}}}, "in_rev-vdW-DF2": {"apart": {"Ti(cyclo[CCHCHCHCH])Cl3*": "Ti to 3 Si and 4 Ti; C to 1 Si and 2 Ti; C to 3 Ti; H to 1 Ti; C to 1 Ti (×3); Cl to 1 Ti (×3)", "TiCl3*": "Ti to 3 Si and 4 Ti; Cl to 1 Ti (×3)", "cyclo[CCHCHCHCH]*": "C to 3 Ti; C to 2 Ti (×2); C to 1 Ti (×2)"}, "along_the_path": {"before": {"eV_against_the_top_on_the_structures_mesh": -0.35, "parting_Ti1–C2_Å": 2.69, "bonded": "Ti to 3 Si and 4 Ti; C to 1 Si and 2 Ti; C to 3 Ti; H to 1 Ti; C to 1 Ti (×3); Cl to 1 Ti (×3)"}, "top": {"eV_against_the_top_on_the_structures_mesh": 0.0, "parting_Ti1–C2_Å": 3.59, "bonded": "Ti to 3 Si and 4 Ti; C to 1 Si and 2 Ti; C to 2 Ti; H to 1 Ti; C to 1 Ti (×3); Cl to 1 Ti (×3)"}, "after": {"eV_against_the_top_on_the_structures_mesh": -0.34, "parting_Ti1–C2_Å": 4.36, "bonded": "Ti to 3 Si and 4 Ti; C to 3 Ti; C to 2 Ti; H to 1 Ti; C to 1 Ti (×3); Cl to 1 Ti (×3)"}}, "at_the_top": {"bonds_to_the_slab_Å": {"Ti1–Ti(s)": [2.66, 3.02, 3.17, 3.17], "Ti1–Si(s)": [2.69, 2.79, 3.04], "C2–Ti(s)": [2.18, 2.22], "C2–Si(s)": [2.42], "C3–Ti(s)": [2.26, 2.46], "H4–Ti(s)": [2.12], "C5–Ti(s)": [2.44], "C7–Ti(s)": [2.46], "C9–Ti(s)": [2.36], "Cl11–Ti(s)": [2.47], "Cl12–Ti(s)": [2.44], "Cl13–Ti(s)": [2.56]}, "own_bonds_Å": {"C2–C3": 1.47, "C3–C5": 1.44, "C5–C7": 1.41, "C2–C9": 1.44, "C7–C9": 1.42, "Ti1–Cl11": 2.42, "Ti1–Cl12": 2.4, "Ti1–Cl13": 2.4}, "bader_charge_e": -1.64, "bader_charges_e": {"Ti1": 1.38, "C2": -0.55, "C3": -0.35, "C5": -0.13, "C7": -0.11, "C9": -0.14, "Cl11": -0.67, "Cl12": -0.65, "Cl13": -0.63}, "work_function_eV": {"clean": 4.54, "with_it": 4.54}, "d_band_centre_of_the_bonded_atoms_when_clean_eV": 0.99, "moment_of_the_cell_μB": {"clean": 2.07, "with_it": 0.85}, "largest_move_of_a_slab_atom_Å": 0.4, "wavenumbers_cm-1": "123i 81 84 94 98 115 138 159 167 173 180 186 237 269 283 298 302 355 568 621 777 792 806 823 872 881 926 1016 1047 1086 1136 1197 1301 1364 1399 2788 3120 3129 3140", "structure_Å": "Ti1 0.00 0.00 1.44; C2 1.12 3.41 1.47; C3 2.13 4.47 1.58; H4 3.21 4.24 1.69; C5 1.52 5.62 2.19; H6 2.04 6.53 2.49; C7 0.16 5.32 2.43; H8 -0.57 6.00 2.86; C9 -0.07 3.97 2.05; H10 -1.02 3.47 2.17; Cl11 -1.96 1.01 2.42; Cl12 0.26 -2.19 2.39; Cl13 2.01 0.82 2.46; Ti(s) 0.05 0.23 -1.22; Ti(s) 2.13 1.97 0.17; Ti(s) 0.53 -2.60 0.01; Ti(s) -2.60 1.15 0.03; Si(s) 2.18 -0.67 -0.18; Si(s) -1.75 -1.25 -0.18; Si(s) -0.34 2.51 -0.24; Ti(s) 0.58 5.00 0.02; Ti(s) 3.69 4.86 -0.28"}}, "doubts": ["Some of these results are doubtful; see the notes after them."], "notes_on_the_results": {"doubts": ["Ti(cyclo[CCHCHCHCH])Cl3* has no spin in r²SCAN+rVV10, which would make the slab a stronger magnet. Its energy includes rev-vdW-DF2's change with spin less the clean slab's, of -0.04 eV.", "Ti(cyclo[CCHCHCHCH])Cl3* had the program's warning on its electronic state: changed order, unconfirmed state.", "Ti(cyclo[CCHCHCHCH])Cl3* is 0.88 eV higher in rev-vdW-DF2 in the lowest pose found with no bond past the usual limit.", "TiCl3* has no spin in r²SCAN+rVV10, which would make the slab a stronger magnet. Its energy includes rev-vdW-DF2's change with spin less the clean slab's, of -0.03 eV.", "TiCl3* had the program's warning on its electronic state: changed order, unconfirmed state.", "cyclo[CCHCHCHCH]* has no spin in r²SCAN+rVV10, which would make the slab a stronger magnet. Its energy includes rev-vdW-DF2's change with spin less the clean slab's, of -0.02 eV.", "cyclo[CCHCHCHCH]* had the program's warning on its electronic state: unconfirmed state.", "The top has no spin in r²SCAN+rVV10, which would make the slab a stronger magnet. Its energy includes rev-vdW-DF2's change with spin less the clean slab's, of -0.04 eV.", "The top had the program's warning on its electronic state: changed order, unconfirmed state."]}, "run_times": ["a search for a fragment's poses with the learned potential PET-MAD (103 atoms): 1,109 s on 16 vCPUs (Intel Xeon).", "a search for a step's saddles with the learned potential PET-MAD (103 atoms): 784 s on 16 vCPUs (AMD EPYC).", "rev-vdW-DF2 search for a saddle and its ends in our DFT code, with the learned potential PET-MAD choosing the steps, 4 runs (103 atoms): 940 to 2,852 s each on 16 vCPUs (AMD EPYC, Intel Xeon).", "rev-vdW-DF2 relaxation of a slab in our DFT code (90 atoms): 360 s on 16 vCPUs (AMD EPYC).", "rev-vdW-DF2 single point on a slab in our DFT code, with a search for lower electronic states, 4 runs (90 to 103 atoms): 38 to 9,352 s each on 16 vCPUs (AMD EPYC, Intel Xeon).", "r²SCAN+rVV10 single point on a slab in our DFT code, with a search for lower electronic states, 2 runs (90 to 103 atoms): 220 to 334 s each on 16 vCPUs (AMD EPYC, Intel Xeon).", "optB88-vdW single point on a slab in our DFT code, with a search for lower electronic states (90 atoms): 889 s on 16 vCPUs (AMD EPYC).", "RPBE single point on a slab in our DFT code, with a search for lower electronic states (90 atoms): 1,175 s on 16 vCPUs (AMD EPYC).", "searches for saddles and their ends with a learned potential, and not DFT (103 atoms): 34 s on one shared H100.", "rev-vdW-DF2 single point on a slab in our DFT code, with a search for lower electronic states (103 atoms): 1,260 s on 32 vCPUs (AMD EPYC).", "optB88-vdW single point on a slab in our DFT code, with a search for lower electronic states (103 atoms): 394 s on 32 vCPUs (AMD EPYC).", "RPBE single point on a slab in our DFT code, with a search for lower electronic states (103 atoms): 1,198 s on 32 vCPUs (Intel Xeon).", "rev-vdW-DF2 force constants of an adsorbate by finite differences in our DFT code, 3 runs (103 atoms): 1,616 to 3,530 s each on 16 vCPUs (AMD EPYC, Intel Xeon)."]}